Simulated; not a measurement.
{"formula": "C12H10Cl2N2O2", "space_group": "P-1", "property": "orbital make-up of the electronic states", "method": {"name": "r²SCAN+rVV10, with Löwdin's projections of the states", "program": "our DFT code", "known_error": "In our tests on 61 crystals, our DFT code and VASP agreed within 0.05 eV on a centre and 1 point on a share nine times in ten, but another choice of orbitals often changes a share by 10 to 60% of itself, and typically moves a centre by 0.1 eV, or by 0.3 for an early metal's d and 0.7 for a metal's p."}, "notes": ["Our DFT code projects the states on free atoms' orbitals, made orthogonal by Löwdin's method, and our own script averages over energy, so counts and shares are approximate.", "A shell's centre is the mean energy of the middle 80% of its filled states, over all its element's atoms, and its marks are the means around their 10% and 90% points. Its count includes its share of the bonds, so a formally empty shell has one too.", "What a shell has below the lowest energy that is counted, as in the 2s bands of N, O and F, is left out, so its count can be short.", "Energies are from the valence-band top, and states are counted down to −12 eV. A shell may have gaps between its marks, so its centre is a mean and needn't be a level. Weight in a distant band can pull a mark far out, and the centre too.", "The shares of the highest filled and the lowest empty state are means over any states that are degenerate with them. Those within 0.3 eV can differ, since a flatter band nearby can outweigh that state.", "The rest of the states lies in shells that aren't named, such as most elements' outer s, or in no orbital, as between the atoms.", "The remaining notes are on the crystal's structure and ground state.", "In a crystal of molecules, the gap in r²SCAN+rVV10 was typically 35 to 45% narrower than by G₀W₀ in our tests."], "values": {"filled_shells": {"C 2p": {"electrons_per_atom": 2.7, "centre_eV": -5.07, "lower_mark_eV": -9.4, "upper_mark_eV": -1.0}, "H 1s": {"electrons_per_atom": 0.7, "centre_eV": -5.37, "lower_mark_eV": -9.6, "upper_mark_eV": -2.6}, "O 2p": {"electrons_per_atom": 4.4, "centre_eV": -4.23, "lower_mark_eV": -8.8, "upper_mark_eV": -0.5}, "N 2p": {"electrons_per_atom": 3.1, "centre_eV": -4.29, "lower_mark_eV": -9.3, "upper_mark_eV": -0.7}, "Cl 3p": {"electrons_per_atom": 5.1, "centre_eV": -3.2, "lower_mark_eV": -6.5, "upper_mark_eV": -1.4}}, "shares_within_0.3_eV_of_the_valence_band_top_percent": {"C 2p": 57, "Cl 3p": 19, "O 2p": 16, "N 2p": 5, "H 1s": 1, "the rest": 1}, "shares_within_0.3_eV_of_the_conduction_band_bottom_percent": {"C 2p": 64, "O 2p": 23, "N 2p": 6, "H 1s": 2, "the rest": 4}, "shares_of_the_highest_filled_state_percent": {"C 2p": 59, "Cl 3p": 20, "O 2p": 15, "N 2p": 4, "the rest": 1}, "shares_of_the_lowest_empty_state_percent": {"C 2p": 65, "O 2p": 24, "N 2p": 4, "H 1s": 2, "the rest": 4}}, "structure": {"cell": {"a": 8.01, "b": 8.227, "c": 10.08, "alpha": 77.03, "beta": 84.35, "gamma": 67.74}, "sites": [["C", "2i", 0.0322, 0.2909, 0.4431], ["C", "2i", 0.0381, 0.1503, 0.1576], ["C", "2i", 0.0426, 0.7239, 0.0763], ["C", "2i", 0.0782, 0.811, 0.9485], ["C", "2i", 0.1072, 0.325, 0.8987], ["C", "2i", 0.188, 0.1991, 0.1346], ["C", "2i", 0.2225, 0.2857, 0.0052], ["C", "2i", 0.3006, 0.0624, 0.3558], ["C", "2i", 0.3517, 0.8522, 0.5442], ["C", "2i", 0.4199, 0.8903, 0.4099], ["C", "2i", 0.4245, 0.686, 0.6487], ["C", "2i", 0.4185, 0.2073, 0.6566], ["H", "2i", 0.0105, 0.0802, 0.2569], ["H", "2i", 0.0129, 0.3246, 0.543], ["H", "2i", 0.0712, 0.3905, 0.3703], ["H", "2i", 0.092, 0.7129, 0.5889], ["H", "2i", 0.1371, 0.3892, 0.7979], ["H", "2i", 0.1946, 0.85, 0.9314], ["H", "2i", 0.3497, 0.6999, 0.7444], ["H", "2i", 0.3958, 0.1378, 0.7605], ["H", "2i", 0.4165, 0.5719, 0.615], ["H", "2i", 0.4337, 0.3455, 0.3334], ["O", "2i", 0.3104, 0.1666, 0.2337], ["O", "2i", 0.3082, 0.3545, 0.6064], ["N", "2i", 0.1773, 0.1183, 0.4514], ["N", "2i", 0.2059, 0.9892, 0.5682], ["Cl", "2i", 0.1865, 0.6768, 0.2094], ["Cl", "2i", 0.4124, 0.3407, 0.9759]], "relaxed_in": "r²SCAN+rVV10", "starting_structure": "a measured one from the Crystallography Open Database"}, "ground_state": {"method": "r²SCAN+rVV10", "program": "our DFT code", "energy_above_hull_meV_per_atom": 356, "magnetic_order": "none"}, "run_times": {"this_property": ["Our DFT code, r²SCAN+rVV10 single point with density of states (56 atoms, 48 k-points, 384-point k-mesh for the density of states): 1.9 min on 16 vCPUs (AMD EPYC)."]}}